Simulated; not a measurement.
{"formula": "BaCaAgZn", "space_group": "Amm2", "property": "magnetic ground state among collinear orders", "method": {"name": "r²SCAN", "program": "dft", "known_error": "On metals with no moment on V to Ni or in an f shell in our tests, it told rightly whether a magnet has a net moment or is an antiferromagnet in 4 of 7, gave moments to 7 of 18 that have no magnetic order, and made weak magnets' moments several times too large. Its competing phases and elements may have used any of our builds. Put on one zero, their energies agreed within 0.13 meV per atom in nine of ten, but about one magnetic run in fifty ended in another state."}, "notes": ["The polarisation is averaged over about 0.1 eV.", "This is the lowest state found from two collinear starts."], "caution": "Some of these results are doubtful; see the notes after them.", "structure": {"cell": {"a": 4.562, "b": 4.506, "c": 12.415}, "sites": [["Ba", "2a", 0, 0, 0], ["Ca", "2b", 0.5, 0, 0.2802], ["Ag", "2a", 0, 0, 0.7174], ["Zn", "2b", 0.5, 0, 0.6032]], "relaxed_in": "r²SCAN", "starting_structure": "a calculated one from the Alexandria database"}, "values": {"magnetic_order": "ferromagnetic", "kind_of_order_is_decided_in_this_method": false, "net_moment_μB_per_formula_unit": 0.17, "magnetisation_T": 0.016, "spin_polarisation_at_fermi_level_percent": 2}, "ground_state": {"method": "r²SCAN", "program": "dft", "energy_above_hull_meV_per_atom": 49}, "notes_on_the_results": {"notes": ["The magnetic order is undecided, since no order with opposed spins was tried. The values are for parallel spins. The moment lies between the atoms. DFT often gives a metal weak moments that the real one lacks, so this one's may not be real."]}}